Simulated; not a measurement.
{"formula": "Ni5Sb(PO4)6", "space_group": "R3", "property": "relaxed structure and formation energy", "method": {"name": "r²SCAN+U (U = 2.4 eV on Ni)", "program": "dft", "known_error": "On oxides and halides with a U in our tests, it missed measured formation enthalpies by 0.03 eV per atom and volumes by 1% on average. Its competing phases and elements may have used any of our builds. Put on one zero, their energies agreed within 0.13 meV per atom in nine of ten, but about one magnetic run in fifty ended in another state."}, "notes": ["A learned potential took the relaxation's first steps, and DFT finished it. No distortion of lower symmetry was looked for, except any that an order of spins or orbitals brings, so the crystal may be unstable against one.", "The values with spin–orbit coupling rest on a further run, with no atom moved and the spins started along c. All the others leave it out.", "The hull is built from a list of measured and predicted phases of these elements, in the same method. Most of those were relaxed by a learned potential and then loosely by DFT, which in a few left the potential's cell as it was.", "The energies of the metals with a U, and of O₂, F₂ and Cl₂, each have a shift that is fitted to measured formation enthalpies.", "A label such as Ni1 counts that element's sites, in the structure's order.", "The formation energy is relative to Ni's fitted energy, rhombohedral Sb, black P (measured enthalpies usually start from red P or else from white P, which lies higher) and O₂'s fitted energy.", "Its gap is called direct or indirect in the zone of the magnetic cell, which is twice as large as the crystal's primitive cell and folds its bands.", "In our tests on oxides of divalent Mn or Ni, the gap in r²SCAN with a U was mostly too narrow, by up to 1.8 eV.", "r²SCAN+U can choose the wrong magnetic order, or give one to a crystal that really has none."], "caution": "Some of these results are doubtful; see the notes after them.", "structure": {"cell": {"a": 8.526, "c": 20.448}, "sites": [["Ni", "3a", 0, 0, 0], ["Ni", "3a", 0, 0, 0.1352], ["Ni", "3a", 0, 0, 0.3568], ["Ni", "3a", 0, 0, 0.4964], ["Ni", "3a", 0, 0, 0.6374], ["Sb", "3a", 0, 0, 0.8542], ["P", "9b", 0.0069, 0.7067, 0.2442], ["P", "9b", 0.0373, 0.3659, 0.4115], ["O", "9b", 0.0054, 0.8297, 0.5696], ["O", "9b", 0.0255, 0.8427, 0.921], ["O", "9b", 0.0173, 0.8097, 0.3062], ["O", "9b", 0.1354, 0.4701, 0.4752], ["O", "9b", 0.1388, 0.6716, 0.8511], ["O", "9b", 0.1655, 0.4482, 0.3535], ["O", "9b", 0.1614, 0.4876, 0.091], ["O", "9b", 0.1779, 0.4673, 0.733]], "relaxed_in": "r²SCAN+U (U = 2.4 eV on Ni)", "before_relaxation": {"source": "a calculated one from the Alexandria database", "space_group": "R3", "cell": {"a": 8.635, "c": 20.714}, "sites": [["Ni", "3a", 0, 0, 0], ["Ni", "3a", 0, 0, 0.1361], ["Ni", "3a", 0, 0, 0.3548], ["Ni", "3a", 0, 0, 0.4948], ["Ni", "3a", 0, 0, 0.6343], ["Sb", "3a", 0, 0, 0.8533], ["P", "9b", 0.0074, 0.704, 0.2424], ["P", "9b", 0.0365, 0.3637, 0.4108], ["O", "9b", 0.0105, 0.8312, 0.5666], ["O", "9b", 0.026, 0.8433, 0.921], ["O", "9b", 0.0279, 0.8114, 0.3043], ["O", "9b", 0.136, 0.4676, 0.4741], ["O", "9b", 0.1428, 0.6791, 0.8512], ["O", "9b", 0.1588, 0.4495, 0.3522], ["O", "9b", 0.1618, 0.4901, 0.0897], ["O", "9b", 0.1738, 0.4701, 0.7333]]}}, "values": {"formation_energy_eV_per_atom": -1.886, "energy_above_hull_meV_per_atom": 115, "band_gap_eV": 0.33, "gap_is_direct": true, "least_direct_gap_eV": 0.33, "density_g_per_cm3": 3.81, "volume_Å3_per_atom": 11.92, "magnetic_order": "antiferromagnetic", "kind_of_order_is_decided_in_this_method": false, "net_moment_μB_per_formula_unit": 0.0, "formation_energy_with_spin_orbit_eV_per_atom": -1.885, "band_gap_with_spin_orbit_eV": 0.32, "dimensions_of_bonding": 3, "is_polar": true, "nearest_neighbours_Å": {"P–O": 1.49, "Sb–O": 1.92, "Ni–O": 1.96}, "neighbours": {"Ni1 and Ni4": "6 O at 2.06 to 2.18 Å [NiO₆ octahedron, angles 71 to 106°]", "Ni2 and Ni3": "6 O at 1.96 to 2.09 Å [NiO₆ octahedron, angles 79 to 99°]", "Ni5": "6 O (3 at 1.97 and 3 at 2.02 Å) [NiO₆ octahedron, angles 78 to 99°]", "Sb": "6 O (3 at 1.92 and 3 at 2.00 Å) [SbO₆ octahedron, angles 79 to 98°]", "P1 and P2": "4 O at 1.49 to 1.61 Å", "O1, O7 and O8": "1 P at 1.52 to 1.53 Å and 2 Ni at 2.02 to 2.10 Å", "O2": "1 P at 1.61 Å, 1 Sb at 2.00 Å and 1 Ni at 2.18 Å", "O3, O5 and O6": "1 P at 1.49 to 1.53 Å and 1 Ni at 1.96 to 1.99 Å (P–O–Ni 148 to 155°)", "O4": "1 P at 1.56 Å and 1 Sb at 1.92 Å (P–O–Sb 153°)"}, "shortest_distances_of_other_pairs_Å": {"Ni–Ni": 2.76, "Ni–Sb": 2.98}, "lowest_mixture_of_other_formulas": [{"formula": "Ni2P2O7", "space_group": "P2_1/c", "share_of_atoms": 0.764, "formation_energy_eV_per_atom": -2.1, "structure_is_from": "the Materials Project"}, {"formula": "SbO(PO4)", "space_group": "C2/c", "share_of_atoms": 0.194, "formation_energy_eV_per_atom": -2.045, "structure_is_from": "the Materials Project"}, {"formula": "O2", "share_of_atoms": 0.042}], "energy_above_that_mixture_meV_per_atom": 115}, "notes_on_the_results": {"notes": ["Through its 6 O, Ni1 shares faces with 1 Ni and 1 Sb, and corners with 6 P. Through their 6 O, Ni2, Ni3 and Ni5 each share a face with 1 Ni, and corners with 6 P. Through its 6 O, Ni4 shares faces with 2 Ni, and corners with 6 P. Through its 6 O, Sb shares a face with 1 Ni, and corners with 6 P. Through its 4 O, each P shares corners with 5 Ni and 1 Sb.", "No other structure of this formula was found to lie lower.", "The magnetic order is undecided, since the lowest states are too close to rank with confidence.", "Occupations of the d shells' natural orbitals, out of 1 for each spin, with U = 2.4 eV on Ni: Ni1, majority 1.00 × 5 and minority 1.00 × 2, 0.99, 0.11 × 2; Ni2, majority 1.00 × 3, 0.99 × 2 and minority 0.97 × 3, 0.13 × 2; Ni3, majority 1.00 × 3, 0.99 × 2 and minority 0.97, 0.95 × 2, 0.14 × 2; Ni4, majority 1.00 × 3, 0.99 × 2 and minority 1.00 × 2, 0.99, 0.11 × 2. Other sites are left out.", "The electrons with a U may settle in several states, and this is the lowest that a search found in this cell.", "Spin–orbit coupling changes the gap by at most a third, and on average narrows the direct gaps by under a third of the least one, so the bands are taken not to be inverted by it. Its band edges weren't searched for again with spin–orbit coupling, so its gap with that may be too wide."]}, "run_times": {"relaxation_and_ground_state": ["The learned potential PET-OMat, first guess at the structure, which DFT may not use (36 atoms): 14 s on 4 vCPUs (AMD EPYC).", "r²SCAN+U single point, 55 runs: from 13 s (36 atoms, 4×4×4 k-mesh, light settings) to 2.2 min (72 atoms, 108 k-points, spin-polarised) on 16 vCPUs (AMD EPYC), summing to 42 min.", "r²SCAN+U search for the lowest filling of the orbitals, 3 runs (spin-polarised, light settings): from 80 s (72 atoms, 4 k-points) to 4.8 min (36 atoms, 9 k-points) on 4 vCPUs (AMD EPYC), summing to 10 min.", "r²SCAN+U relaxation, 10 runs: from 44 s (36 atoms, 98 k-points, 8 steps) to 2.3 min (72 atoms, 25 k-points, spin-polarised, 9 steps) on 16 vCPUs (AMD EPYC), summing to 13 min.", "r²SCAN+U single point with band energies, 3 runs (72 atoms, spin-polarised): from 45 s (25 k-points, bands at 9 k-points) to 3.9 min (108 k-points, bands at 51 k-points) on 16 vCPUs (AMD EPYC), summing to 6.9 min.", "r²SCAN+U+SOC single point with band energies (72 atoms, 25 k-points, bands at 9 k-points): 2.1 min on 16 vCPUs (AMD EPYC).", "Together these used 18 vCPU-hours."]}}